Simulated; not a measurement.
{"formula": "NaCaAlF6·H2O", "space_group": "P2_1/c", "property": "phonon spectrum", "method": {"name": "harmonic phonons by finite displacements in r²SCAN", "program": "The DFT code for the forces and phonopy 4.13 for the interpolation, with our own scripts for the force constants and sums", "known_error": "In our tests of r²SCAN on insulators without moments, the highest optical frequency at Γ, without any longitudinal shift, was typically 1.3% from the measured one (91 crystals) and the entropy at 298 K 1.2% (62), with nine in ten within about 6 and 4%, but one soft polar mode was 30% too low."}, "notes": ["The force constants are from frozen waves at 8 distinct wavevectors, on a superlattice that is at least 11 Å across.", "The LO–TO splitting is from Born charges and ε∞ found by perturbation theory with r²SCAN.", "The optical frequencies at Γ are without the shift of the longitudinal modes.", "The sums over the modes are given whether or not the crystal survives to each temperature, and leave out anharmonicity and thermal expansion.", "An instability between the calculated wavevectors could be missed, as could a weak one to a uniform strain.", "The Debye temperature is that of a Debye spectrum with the same mean frequency, and can lie far from the usual one, which rests on the sound waves.", "The dispersion's lines are in the reciprocal axes of the conventional cell, and run from Γ up to the wave that doubles the primitive cell. A point with * is interpolated, which is least sure for the lowest branches, and can make a real mode imaginary. At ζ = 0 the longitudinal modes have their shift for that direction. Only the lowest and the highest modes are listed, and … stands for the rest.", "Wavevectors q are in the reciprocal axes of the conventional cell.", "The remaining notes are on the crystal's structure and ground state.", "The gap of a halide in r²SCAN is typically 25 to 35% too narrow, by our tests."], "values": {"has_imaginary_modes": false, "highest_frequency_cm-1": 3674, "optical_frequencies_at_gamma_cm-1": [57, 60, 80, 82, 105, 108, 111, 111, 115, 118, 120, 120, 127, 128, 129, 132, 137, 140, 140, 145, 149, 150, 156, 164, 165, 166, 175, 178, 179, 179, 187, 189, 194, 194, 203, 205, 205, 207, 209, 211, 212, 218, 221, 227, 231, 232, 233, 235, 237, 239, 243, 244, 247, 248, 254, 255, 257, 260, 263, 268, 270, 275, 279, 281, 283, 286, 287, 294, 304, 312, 318, 319, 320, 332, 334, 334, 336, 337, 338, 346, 353, 376, 378, 383, 387, 390, 392, 397, 398, 401, 405, 405, 410, 411, 414, 414, 415, 421, 430, 442, 464, 530, 531, 531, 543, 554, 557, 557, 559, 560, 562, 567, 573, 581, 588, 589, 607, 610, 616, 637, 639, 646, 650, 659, 674, 740, 776, 817, 817, 1660, 1660, 1662, 1662, 3523, 3523, 3532, 3541, 3658, 3660, 3660, 3660], "highest_longitudinal_frequency_at_gamma_cm-1": 3674, "frequencies_at_zone_boundary_cm-1": {"q = (0, 0, 1/2)": [28, 28, 43, 43, 65, 65, 88, 88, 110, 110, 112, 112, 122, 122, 124, 124, 129, 129, 134, 134, 141, 141, 152, 152, 158, 158, 166, 166, 170, 170, 178, 178, 181, 181, 187, 187, 199, 199, 206, 206, 209, 209, 214, 214, 220, 220, 231, 231, 234, 234, 236, 236, 244, 244, 246, 246, 255, 255, 257, 257, 266, 266, 272, 272, 279, 279, 284, 284, 288, 288, 299, 299, 316, 316, 322, 322, 327, 327, 336, 336, 340, 340, 350, 350, 381, 381, 389, 389, 393, 393, 397, 397, 404, 404, 408, 408, 414, 414, 416, 416, 428, 428, 455, 455, 530, 530, 542, 542, 555, 555, 560, 560, 564, 564, 570, 570, 589, 589, 607, 607, 623, 623, 645, 645, 652, 652, 671, 671, 778, 778, 817, 817, 1660, 1660, 1662, 1662, 3523, 3523, 3541, 3541, 3660, 3660, 3660, 3660], "q = (1/2, 0, 0)": [84, 87, 90, 90, 96, 100, 102, 106, 107, 109, 109, 116, 116, 124, 126, 128, 130, 131, 134, 138, 140, 141, 144, 152, 157, 165, 166, 169, 174, 180, 181, 183, 189, 190, 192, 195, 198, 199, 201, 205, 205, 211, 212, 215, 216, 219, 224, 229, 229, 233, 237, 238, 238, 238, 241, 245, 253, 254, 259, 259, 262, 268, 268, 278, 281, 283, 283, 285, 289, 300, 300, 302, 310, 312, 317, 321, 331, 332, 334, 343, 345, 347, 349, 357, 368, 378, 380, 382, 385, 392, 395, 397, 404, 408, 410, 412, 412, 412, 414, 415, 418, 418, 426, 427, 523, 526, 529, 534, 552, 553, 556, 558, 560, 562, 573, 573, 586, 587, 598, 609, 636, 638, 643, 659, 662, 663, 691, 692, 738, 747, 810, 816, 1657, 1657, 1670, 1670, 3519, 3521, 3541, 3545, 3656, 3657, 3661, 3661], "q = (1/2, 0, 1/2)": [85, 85, 92, 92, 96, 96, 105, 105, 106, 106, 112, 112, 118, 118, 126, 126, 131, 131, 138, 138, 145, 145, 147, 147, 158, 158, 168, 168, 176, 176, 183, 183, 189, 189, 193, 193, 197, 197, 201, 201, 209, 209, 212, 212, 218, 218, 228, 228, 232, 232, 236, 236, 242, 242, 246, 246, 252, 252, 258, 258, 261, 261, 276, 276, 279, 279, 288, 288, 292, 292, 302, 302, 311, 311, 318, 318, 331, 331, 344, 344, 346, 346, 347, 347, 376, 376, 383, 383, 388, 388, 394, 394, 402, 402, 411, 411, 412, 412, 416, 416, 421, 421, 425, 425, 526, 526, 530, 530, 552, 552, 556, 556, 560, 560, 574, 574, 586, 586, 603, 603, 636, 636, 653, 653, 663, 663, 691, 691, 742, 742, 813, 813, 1657, 1657, 1670, 1670, 3520, 3520, 3543, 3543, 3656, 3656, 3661, 3661], "q = (1/2, 1/2, 0)": [86, 86, 93, 93, 102, 102, 113, 113, 118, 118, 124, 124, 128, 128, 132, 132, 135, 135, 139, 139, 147, 147, 150, 150, 152, 152, 158, 158, 167, 167, 174, 174, 180, 180, 183, 183, 191, 191, 200, 200, 207, 207, 216, 216, 220, 220, 225, 225, 230, 230, 234, 234, 240, 240, 245, 245, 251, 251, 252, 252, 257, 257, 263, 263, 276, 276, 282, 282, 288, 288, 297, 297, 305, 305, 312, 312, 319, 319, 328, 328, 340, 340, 359, 359, 382, 382, 388, 388, 394, 394, 402, 402, 404, 404, 418, 418, 428, 428, 431, 431, 437, 437, 460, 460, 534, 534, 536, 536, 544, 544, 552, 552, 574, 574, 581, 581, 585, 585, 590, 590, 609, 609, 618, 618, 636, 636, 704, 704, 742, 742, 815, 815, 1658, 1658, 1676, 1676, 3519, 3519, 3538, 3538, 3661, 3661, 3667, 3667], "q = (0, 1/2, 1/2)": [88, 88, 94, 94, 97, 97, 102, 102, 104, 104, 117, 117, 118, 118, 126, 126, 130, 130, 140, 140, 144, 144, 155, 155, 160, 160, 166, 166, 178, 178, 182, 182, 187, 187, 193, 193, 194, 194, 199, 199, 209, 209, 209, 209, 219, 219, 219, 219, 224, 224, 235, 235, 236, 236, 250, 250, 254, 254, 254, 254, 262, 262, 271, 271, 281, 281, 288, 288, 292, 292, 295, 295, 304, 304, 324, 324, 327, 327, 328, 328, 360, 360, 362, 362, 388, 388, 388, 388, 393, 393, 395, 395, 403, 403, 405, 405, 408, 408, 415, 415, 420, 420, 420, 420, 538, 538, 544, 544, 549, 549, 551, 551, 566, 566, 575, 575, 585, 585, 589, 589, 623, 623, 639, 639, 670, 670, 680, 680, 746, 746, 820, 820, 1660, 1660, 1671, 1671, 3521, 3521, 3534, 3534, 3663, 3663, 3671, 3671], "q = (1/2, 1/2, 1/2)": [88, 88, 89, 89, 108, 108, 112, 112, 116, 116, 122, 122, 129, 129, 132, 132, 137, 137, 140, 140, 144, 144, 151, 151, 153, 153, 160, 160, 162, 162, 176, 176, 178, 178, 183, 183, 198, 198, 199, 199, 205, 205, 212, 212, 218, 218, 229, 229, 230, 230, 233, 233, 241, 241, 245, 245, 248, 248, 252, 252, 260, 260, 263, 263, 278, 278, 280, 280, 289, 289, 296, 296, 305, 305, 311, 311, 321, 321, 323, 323, 349, 349, 351, 351, 383, 383, 387, 387, 397, 397, 399, 399, 410, 410, 411, 411, 427, 427, 430, 430, 448, 448, 453, 453, 534, 534, 536, 536, 545, 545, 551, 551, 576, 576, 580, 580, 584, 584, 592, 592, 608, 608, 618, 618, 636, 636, 704, 704, 742, 742, 815, 815, 1658, 1658, 1676, 1676, 3519, 3519, 3538, 3538, 3661, 3661, 3666, 3666], "q = (0, 1/2, 0)": [89, 89, 93, 93, 98, 98, 100, 100, 103, 103, 119, 119, 123, 123, 124, 124, 128, 128, 140, 140, 147, 147, 152, 152, 157, 157, 168, 168, 176, 176, 184, 184, 186, 186, 189, 189, 199, 199, 203, 203, 204, 204, 210, 210, 217, 217, 220, 220, 229, 229, 232, 232, 235, 235, 250, 250, 253, 253, 253, 253, 263, 263, 271, 271, 279, 279, 289, 289, 291, 291, 297, 297, 304, 304, 324, 324, 327, 327, 330, 330, 353, 353, 372, 372, 382, 382, 389, 389, 392, 392, 397, 397, 402, 402, 406, 406, 408, 408, 417, 417, 419, 419, 421, 421, 538, 538, 544, 544, 549, 549, 551, 551, 567, 567, 572, 572, 589, 589, 591, 591, 621, 621, 638, 638, 668, 668, 682, 682, 746, 746, 820, 820, 1661, 1661, 1671, 1671, 3521, 3521, 3534, 3534, 3663, 3663, 3671, 3671]}, "dispersion_cm-1": {"(ζ, 0, 0)": {"ζ = 0": [0, 0, 0, 57, 60, 80, 83, 105, 111, 111, 112, 115, 118, 120, 120, 128, 129, "…", 3541, 3658, 3660, 3660, 3660], "ζ = 1/4*": [51, 55, 76, 81, 86, 87, 94, 94, 105, 108, 113, 115, 119, 125, 127, 128, "…", 3544, 3657, 3658, 3661, 3661], "ζ = 1/2": [84, 87, 90, 90, 96, 100, 102, 106, 107, 109, 109, 116, 117, 124, 126, "…", 3545, 3656, 3657, 3661, 3661]}, "(0, ζ, 0)": {"ζ = 0": [0, 0, 0, 57, 60, 80, 82, 105, 108, 111, 111, 115, 119, 120, 127, 128, 128, 131, "…", 3543, 3658, 3660, 3660, 3674], "ζ = 1/4*": [51, 57, 74, 83, 87, 89, 94, 101, 101, 108, 111, 118, 122, 122, 125, "…", 3538, 3661, 3661, 3666, 3673], "ζ = 1/2": [89, 89, 93, 93, 98, 98, 100, 100, 103, 103, 119, 119, 123, 123, 124, 124, 128, 128, 140, 140, 147, 147, 152, 152, 157, 157, 168, 168, 176, 176, "…", 1671, 1671, 3521, 3521, 3534, 3534, 3663, 3663, 3671, 3671]}, "(0, 0, ζ)": {"ζ = 0": [0, 0, 0, 57, 60, 80, 83, 105, 111, 111, 115, 118, 120, 120, 121, 128, 128, "…", 3541, 3659, 3660, 3660, 3660], "ζ = 1/4*": [17, 17, 33, 51, 53, 84, 86, 96, 106, 111, 112, 114, 120, 122, 122, "…", 3541, 3659, 3660, 3660, 3660], "ζ = 1/2": [28, 28, 43, 43, 65, 65, 88, 88, 110, 110, 112, 112, 122, 122, 124, 124, 129, 129, 134, 134, 141, 141, 152, 152, 158, 158, 166, 166, 170, 170, "…", 1662, 1662, 3523, 3523, 3541, 3541, 3660, 3660, 3660, 3660]}}, "density_of_states": {"bin_width_cm-1": 200, "percent_of_modes": [27, 37, 19, 8, 1, 0, 0, 0, 3, 0, 0, 0, 0, 0, 0, 0, 0, 3, 3]}, "mean_frequency_cm-1": 546, "mean_frequency_by_element_cm-1": {"Na": 175, "Ca": 227, "Al": 460, "O": 429, "H": 1709, "F": 307}, "debye_temperature_of_the_mean_frequency_K": 1047, "widest_gap_cm-1": 1843, "branch_groups": [{"branches": 104, "range_cm-1": [0, 470], "kinetic_energy_percent": {"F": 60, "Na": 11, "Ca": 11, "O": 10}}, {"branches": 24, "range_cm-1": [523, 704], "kinetic_energy_percent": {"F": 39, "H": 30, "Al": 28}}, {"branches": 2, "range_cm-1": [738, 790], "kinetic_energy_percent": {"H": 84}}, {"branches": 2, "range_cm-1": [810, 821], "kinetic_energy_percent": {"H": 91}}, {"branches": 4, "range_cm-1": [1657, 1676], "kinetic_energy_percent": {"H": 94}}, {"branches": 2, "range_cm-1": [3519, 3523], "kinetic_energy_percent": {"H": 95}}, {"branches": 2, "range_cm-1": [3532, 3550], "kinetic_energy_percent": {"H": 95}}, {"branches": 4, "range_cm-1": [3656, 3674], "kinetic_energy_percent": {"H": 94}}], "zero_point_energy_meV_per_atom": 101.5, "vibrational_free_energy_meV_per_atom": {"50 K": 101, "100 K": 100, "200 K": 91, "298 K": 75, "600 K": -8, "1000 K": -170}, "vibrational_entropy_J_per_K_mol_atoms": {"50 K": 0.9, "100 K": 4.4, "200 K": 12.2, "298 K": 18.9, "600 K": 33.0, "1000 K": 44.4}, "isochoric_heat_capacity_J_per_K_mol_atoms": {"50 K": 2.5, "100 K": 7.8, "200 K": 14.9, "298 K": 18.2, "600 K": 21.7, "1000 K": 23.0}, "isochoric_specific_heat_at_298_K_J_per_g_K": 0.985, "mean_on_site_force_constant_N_per_m": {"Na": 47, "Ca": 143, "Al": 393, "O": 594, "H": 280, "F": 130}, "rms_displacement_along_one_axis_at_298_K_Å": {"Na": 0.125, "Ca": 0.083, "Al": 0.077, "O": 0.104, "H": 0.176, "F": 0.107}, "rms_displacement_along_one_axis_at_0_K_Å": {"Na": 0.069, "Ca": 0.047, "Al": 0.045, "O": 0.066, "H": 0.144, "F": 0.063}, "rms_displacement_by_axis_at_298_K_Å": {"Na": {"a": 0.13, "b": 0.131, "c": 0.112}, "Ca": {"a": 0.08, "b": 0.084, "c": 0.084}, "Al": {"a": 0.078, "b": 0.077, "c": 0.074}, "O": {"a": 0.105, "b": 0.101, "c": 0.106}, "H": {"a": 0.169, "b": 0.16, "c": 0.195}, "F": {"a": 0.11, "b": 0.108, "c": 0.101}}}, "structure": {"cell": {"a": 5.546, "b": 5.515, "c": 16.065, "beta": 96.2}, "sites": [["Na", "4e", 0.247, 0.134, 0.2522], ["Ca", "4e", 0.3112, 0.6711, 0.4013], ["Al", "4e", 0.2171, 0.6755, 0.1394], ["O", "4e", 0.2989, 0.1577, 0.0075], ["H", "4e", 0.1926, 0.102, 0.0482], ["H", "4e", 0.2419, 0.1804, 0.4917], ["F", "4e", 0.0524, 0.5344, 0.6256], ["F", "4e", 0.064, 0.0092, 0.3733], ["F", "4e", 0.1825, 0.6984, 0.2504], ["F", "4e", 0.2406, 0.66, 0.0291], ["F", "4e", 0.4034, 0.0909, 0.6595], ["F", "4e", 0.4901, 0.6388, 0.6573]], "relaxed_in": "r²SCAN", "starting_structure": "a measured one from the Crystallography Open Database"}, "ground_state": {"method": "r²SCAN", "program": "dft", "energy_above_hull_meV_per_atom": 0, "magnetic_order": "none"}, "notes_on_the_results": {"notes": ["The zone's boundary is listed only where a wave doubles the cell. The softest mode there has 55% of its kinetic energy on F, 16% on Ca, 12% on Al and 10% on Na."]}, "run_times": {"this_property": ["r²SCAN single point, 328 runs: from 9 s (48 atoms, 32 k-points) to 1.9 min (96 atoms, 16 k-points) on 16 vCPUs, summing to 3.6 h.", "r²SCAN DFPT permittivity and Born charges with their ground state (48 atoms, 24 k-points, further k-points of its own for the field's response): 24 s on 16 vCPUs (AMD EPYC).", "phonopy, phonon spectrum and thermal properties from given force constants (48 atoms): 20 s on 4 vCPUs (AMD EPYC).", "phonopy, phonon density of states from given force constants (48 atoms): 8 s on 4 vCPUs (AMD EPYC).", "phonopy, phonon dispersion from given force constants (48 atoms): 3 s on 4 vCPUs (AMD EPYC).", "Together these used 58 vCPU-hours."]}}